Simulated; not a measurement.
{"formula": "Sc4AgAl12", "space_group": "Im-3m", "property": "Bader charges", "method": {"name": "r²SCAN, with Bader's analysis of the density", "program": "our DFT code", "known_error": "In our tests on over 100 crystals, our DFT code's and VASP's mean charges of an element differed by 0.01 e in the median, and by about 0.3 e at most, in perchlorates, where our DFT code's match a calculation with all the electrons."}, "notes": ["Sites are numbered by element in the order of the structure's list, and are given only where an element's atoms differ by 0.05 e or more.", "A Bader charge is not an oxidation state: in a salt it's usually smaller, and in an alloy it also counts how the atoms share the space.", "Our own script averages the atoms' charges, and gives any maximum of the density on a bond between two like atoms of a non-metal or metalloid to those atoms.", "Electrons between the atoms, as in an electride, count as an atom's unless the density has a maximum there."], "values": {"mean_charges_e": {"Sc": 1.36, "Ag": -2.62, "Al": -0.23}, "charges_of_unlike_sites_e": {"Al1": -0.14, "Al2": -0.33}, "mean_basin_volumes_Å3": {"Sc": 12.2, "Ag": 30.5, "Al": 18.3}}, "structure": {"cell": {"a": 8.422}, "sites": [["Sc", "8c", 0.25, 0.25, 0.25], ["Ag", "2a", 0, 0, 0], ["Al", "12d", 0.25, 0, 0.5], ["Al", "12e", 0.2989, 0, 0]], "relaxed_in": "r²SCAN", "starting_structure": "a calculated one from the Alexandria database"}, "ground_state": {"method": "r²SCAN", "program": "our DFT code", "energy_above_hull_meV_per_atom": 73, "magnetic_order": "none"}, "run_times": {"this_property": ["Our DFT code, r²SCAN single point with Bader charges (17 atoms, 7×7×7 k-mesh): 32 s on 4 vCPUs (AMD EPYC)."]}}